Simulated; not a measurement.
{"material": "amorphous SiO₂/largely crystalline HfO₂ with an oxide layer of 75% Lu and 25% Pm", "family": "dipole layers between amorphous silica and largely crystalline hafnia", "design": {"dopant": "Pm", "codopant": "Lu", "share": 75}, "added_cations_1e14_per_cm2": {"Lu": 5.44, "Pm": 1.81}, "method": "Learned potentials made this structure. NEP89 quenched the two films, and PET-MAD relaxed them, and then, with every mass set to 25 u, melted the middle of the stack at 5000 K, held it at 3200 K for 4.5 ps, cooled it to 1400 K in 9 ps and then to 100 K, and relaxed it. r²SCAN in our DFT code at 500 eV (PAW, Γ point, dipole correction) then relaxed it for up to 12 steps, towards 0.12 eV/Å. Atoms tagged 0 stayed where the potentials put them, and those tagged 2 moved as one body. The undoped stacks' and crystalline oxides' values were calculated beforehand in our DFT code, with the same PAW files. A threshold shift is the vacuum step of a blank, which is the same stack with a layer of HfO₂, less this stack's. The learned potential is poor for open 4f shells, so it melted La in place of Pm, and only the DFT relaxation tells the two apart. There Pm is trivalent, with its 4f electrons held in the core, so their levels are left out of the gap.", "check_against_measurements": "This method missed its check: for six elements, differences between mean shifts were 0.32 V off, where 0.25 was allowed and predicting no change gives 0.44. That supports a large change's direction, and not its size. The other quantities are unchecked. No measured shift was compared for Lu. No measured shift was compared for Pm.", "limits": "There is no silicon channel, gate metal or fixed charge, and the layer was put at the interface by hand. The potentials have no explicit long-range electrostatics. PET-MAD's energies favour large dipoles more than r²SCAN's do, so it probably exaggerates differences between layers. The slab's free faces can set its gap. The melt's height is fixed by an assumed volume for each oxide, which the added thickness mostly repeats.", "note": "This is one small glass. Its step scatters from glass to glass by 0.6 to 1.2 V, depending on the layer, so only the mean of many is a prediction. A state's shares are as our DFT code divides it among the atoms, and another division would give other shares.", "caution": "Some of these results are doubtful; see the notes after them.", "zero_of_the_shifts": "The blank only adds HfO₂ to HfO₂, which should shift nothing, yet its vacuum step lies 0.26 ± 0.05 V from that of the stack with no layer, for an unknown cause. So the zero of these shifts is unsure by about that much, and those from the blank were mostly more negative than the measured ones.", "threshold_shift_of_all_cells_V": {"mean": -0.288, "standard_error": 0.068, "cells": 128, "mean_from_the_stack_with_no_layer": -0.024}, "r2SCAN": {"vacuum_step_hafnia_less_silica_eV": -0.618, "slab_gap_eV": 4.091, "highest_filled_state_shares": {"O": 0.86, "Si": 0.0, "Hf": 0.01, "Lu": 0.11, "Pm": 0.01}, "lowest_empty_state_shares": {"O": 0.51, "Si": 0.06, "Hf": 0.37, "Lu": 0.05, "Pm": 0.01}, "threshold_shift_V": -1.211, "largest_force_left_eV_per_angstrom": 0.276, "dopants": {"Lu": {"effective_coordination_number": 4.42, "oxygen_bond_angstrom": 2.142, "share_of_its_oxygens_on_Si": 0.64, "share_of_its_oxygens_on_Hf": 0.27}, "Pm": {"effective_coordination_number": 5.94, "oxygen_bond_angstrom": 2.388, "share_of_its_oxygens_on_Si": 0.31, "share_of_its_oxygens_on_Hf": 0.54}}, "Si_O_Si_bridges": 41, "oxygens_on_one_Si": 14, "O_O_bonds": 0}, "structure_from_the_learned_potentials": {"cell_angstrom": [10.5, 10.5, 29.0], "elements": "O O Si O O Si O O O O Si Si O Si O O Si Si Si O Si O O O Si Si O O O O Si Si O O O O Si O O O O O Si O Si Si O Si O O O O Si O O O O O O O O Si O Si Si Si O O Si O O O O O Hf O O O O O O Hf Hf Hf Hf O Hf Hf O O O O O O O Hf O Hf O O O O O O Hf O Hf Hf O O Hf O Hf O O O O O Hf Hf Hf O O Hf O O O Hf O O O Hf Hf O O Hf O O O O Hf Hf O O Lu Pm O Pm O Lu O O O Lu O O O O Lu O O Lu O Lu", "tags": "10011100110111100111001010010100011010000001010000110001011001111111010121122121211112211111222221211221122211222122111111112222111221221211222211111111111111111111", "positions_angstrom": [[0.28, 5.33, 11.145], [4.109, 6.675, 7.424], [1.584, 4.051, 7.947], [5.143, 0.347, 14.121], [4.567, 6.4, 11.273], [0.761, 6.836, 11.538], [2.352, 7.379, 5.671], [8.678, 5.124, 7.564], [2.662, 10.055, 9.879], [9.226, 3.488, 9.727], [1.629, 8.667, 6.391], [0.205, 3.833, 10.552], [0.317, 0.628, 14.616], [1.332, 9.201, 9.443], [0.284, 8.481, 14.691], [1.655, 8.47, 8.017], [7.398, 9.168, 8.48], [4.174, 9.663, 14.632], [9.951, 9.741, 14.186], [2.736, 10.24, 15.023], [3.836, 0.393, 6.249], [2.869, 3.189, 7.479], [4.248, 5.902, 13.872], [0.127, 3.354, 7.783], [3.772, 6.848, 12.665], [7.943, 5.652, 6.2], [7.91, 9.407, 5.38], [0.139, 10.266, 9.566], [6.96, 10.434, 7.56], [1.03, 7.894, 10.366], [5.672, 6.67, 7.844], [6.789, 10.482, 5.939], [5.194, 10.15, 5.699], [5.205, 10.01, 10.002], [4.917, 9.059, 15.964], [5.534, 3.272, 6.605], [1.591, 0.685, 15.685], [0.074, 8.82, 5.903], [6.182, 8.06, 8.539], [6.534, 6.389, 6.512], [7.602, 4.289, 5.328], [2.514, 9.981, 5.997], [3.943, 3.288, 6.25], [4.152, 1.77, 10.429], [9.007, 8.393, 6.106], [6.466, 10.172, 10.991], [3.984, 0.674, 7.854], [2.973, 6.073, 6.418], [8.116, 2.613, 7.231], [3.692, 1.853, 5.495], [9.761, 5.937, 16.37], [1.551, 3.929, 9.592], [9.042, 3.619, 8.078], [3.614, 4.779, 5.595], [7.008, 1.477, 5.295], [5.649, 3.894, 10.892], [8.846, 6.849, 5.553], [2.167, 6.832, 12.41], [0.145, 2.628, 11.663], [8.65, 8.45, 7.704], [5.913, 5.393, 8.812], [3.962, 0.422, 9.485], [8.549, 9.822, 15.001], [5.502, 1.916, 14.433], [5.308, 2.412, 11.42], [5.823, 5.483, 10.531], [6.584, 1.302, 11.334], [7.16, 6.131, 11.087], [7.038, 2.917, 6.065], [7.773, 9.851, 9.941], [1.665, 5.462, 7.169], [6.663, 9.155, 12.168], [0.391, 5.937, 23.699], [8.988, 4.226, 18.131], [2.44, 4.149, 19.527], [8.031, 7.678, 21.69], [5.31, 0.683, 21.885], [1.391, 5.902, 19.793], [8.075, 2.426, 23.645], [3.948, 9.396, 19.984], [0.385, 2.437, 23.704], [5.123, 9.312, 18.181], [2.498, 7.634, 19.564], [10.346, 6.017, 18.278], [5.184, 5.907, 18.347], [0.384, 9.44, 23.705], [6.783, 4.177, 23.272], [7.738, 7.692, 19.561], [9.176, 9.488, 20.047], [3.961, 0.625, 18.049], [6.374, 7.615, 17.932], [6.629, 5.915, 19.807], [8.031, 4.175, 21.687], [8.075, 9.423, 23.65], [5.31, 4.182, 21.882], [1.533, 7.688, 23.276], [0.06, 0.685, 21.888], [2.657, 0.656, 19.585], [2.781, 7.694, 21.689], [3.918, 2.409, 19.992], [9.521, 2.572, 16.157], [8.031, 0.674, 21.692], [5.31, 7.686, 21.884], [9.163, 2.438, 19.95], [5.167, 2.376, 18.235], [0.058, 7.687, 21.889], [4.195, 2.433, 22.171], [6.781, 7.678, 23.275], [6.534, 0.765, 17.706], [4.812, 2.472, 15.812], [1.531, 0.687, 23.279], [8.08, 5.922, 23.645], [9.446, 2.432, 22.174], [6.579, 2.323, 19.776], [5.634, 2.431, 23.699], [2.826, 9.439, 23.65], [3.8, 4.1, 18.033], [1.394, 2.235, 19.377], [7.683, 4.135, 19.635], [10.441, 9.367, 18.332], [10.267, 2.63, 18.094], [9.103, 7.831, 18.128], [3.878, 7.622, 18.108], [7.797, 0.667, 19.557], [2.782, 4.186, 21.686], [2.831, 5.938, 23.64], [2.829, 2.441, 23.648], [9.448, 5.932, 22.173], [1.1, 7.68, 18.021], [9.203, 0.64, 18.036], [3.887, 5.868, 20.008], [9.444, 9.434, 22.176], [6.78, 0.678, 23.276], [6.613, 9.48, 19.626], [5.638, 5.931, 23.696], [4.198, 5.934, 22.168], [9.143, 5.976, 20.01], [0.06, 4.182, 21.888], [1.048, 4.262, 17.92], [1.425, 4.741, 14.437], [1.536, 4.185, 23.274], [4.194, 9.435, 22.175], [5.633, 9.431, 23.703], [2.781, 0.692, 21.693], [8.055, 0.945, 16.097], [7.903, 4.613, 15.767], [7.069, 2.211, 14.683], [3.274, 4.29, 15.603], [4.156, 8.368, 13.521], [5.57, 7.173, 15.085], [1.89, 2.267, 15.604], [5.223, 5.627, 16.332], [9.27, 4.545, 14.049], [0.032, 6.346, 14.495], [6.371, 4.074, 18.014], [10.016, 7.229, 12.479], [9.657, 10.059, 12.596], [4.947, 2.602, 13.014], [9.582, 0.76, 10.974], [1.398, 9.537, 19.714], [1.142, 0.218, 17.186], [0.188, 3.041, 14.22], [7.408, 6.708, 14.341], [7.9, 7.457, 12.469]]}, "structure_after_r2SCAN": {"cell_angstrom": [10.5, 10.5, 29.0], "elements": "O O Si O O Si O O O O Si Si O Si O O Si Si Si O Si O O O Si Si O O O O Si Si O O O O Si O O O O O Si O Si Si O Si O O O O Si O O O O O O O O Si O Si Si Si O O Si O O O O O Hf O O O O O O Hf Hf Hf Hf O Hf Hf O O O O O O O Hf O Hf O O O O O O Hf O Hf Hf O O Hf O Hf O O O O O Hf Hf Hf O O Hf O O O Hf O O O Hf Hf O O Hf O O O O Hf Hf O O Lu Pm O Pm O Lu O O O Lu O O O O Lu O O Lu O Lu", "tags": "10011100110111100111001010010100011010000001010000110001011001111111010121122121211112211111222221211221122211222122111111112222111221221211222211111111111111111111", "positions_angstrom": [[0.026, 5.351, 10.84], [4.109, 6.675, 7.424], [1.584, 4.051, 7.947], [4.91, 0.092, 13.55], [4.353, 6.232, 11.006], [0.548, 6.819, 11.306], [2.352, 7.379, 5.671], [8.678, 5.124, 7.564], [2.553, 10.09, 9.876], [9.184, 3.371, 9.697], [1.629, 8.667, 6.391], [0.165, 3.79, 10.467], [0.12, 0.178, 14.552], [1.24, 9.262, 9.363], [0.425, 8.117, 14.42], [1.655, 8.47, 8.017], [7.398, 9.168, 8.48], [4.066, 9.361, 14.16], [10.074, 9.293, 13.754], [2.62, 9.877, 14.594], [3.836, 0.393, 6.249], [2.869, 3.189, 7.479], [3.974, 5.652, 13.578], [0.127, 3.354, 7.783], [3.559, 6.634, 12.384], [7.943, 5.652, 6.2], [7.91, 9.407, 5.38], [0.071, 10.352, 9.261], [6.96, 10.434, 7.56], [0.806, 7.987, 10.264], [5.672, 6.67, 7.844], [6.789, 10.482, 5.939], [5.194, 10.15, 5.699], [5.111, 9.986, 9.966], [4.875, 8.803, 15.456], [5.534, 3.272, 6.605], [1.553, 0.293, 15.384], [0.074, 8.82, 5.903], [6.182, 8.06, 8.539], [6.534, 6.389, 6.512], [7.602, 4.289, 5.328], [2.514, 9.981, 5.997], [3.943, 3.288, 6.25], [4.052, 1.783, 10.35], [9.007, 8.393, 6.106], [6.374, 10.169, 10.942], [3.984, 0.674, 7.854], [2.973, 6.073, 6.418], [8.116, 2.613, 7.231], [3.692, 1.853, 5.495], [9.634, 5.476, 15.852], [1.563, 3.914, 9.588], [9.042, 3.619, 8.078], [3.614, 4.779, 5.595], [7.008, 1.477, 5.295], [5.648, 3.858, 10.839], [8.846, 6.849, 5.553], [1.946, 6.627, 12.138], [0.192, 2.544, 11.526], [8.65, 8.45, 7.704], [5.913, 5.393, 8.812], [3.878, 0.41, 9.465], [8.492, 9.181, 14.209], [5.42, 1.54, 14.084], [5.222, 2.401, 11.312], [5.747, 5.453, 10.479], [6.48, 1.296, 11.254], [6.987, 6.197, 11.109], [7.038, 2.917, 6.065], [7.725, 9.876, 9.928], [1.665, 5.462, 7.169], [6.57, 9.147, 12.097], [0.231, 5.397, 23.071], [8.847, 3.754, 17.554], [2.308, 3.62, 18.919], [7.871, 7.138, 21.062], [5.151, 0.143, 21.257], [1.268, 5.391, 19.221], [7.915, 1.886, 23.017], [3.798, 8.835, 19.351], [0.226, 1.897, 23.076], [4.996, 8.796, 17.614], [2.396, 7.102, 18.938], [10.23, 5.505, 17.745], [5.059, 5.326, 17.764], [0.224, 8.9, 23.077], [6.623, 3.638, 22.644], [7.596, 7.158, 18.937], [9.041, 8.968, 19.431], [3.911, 0.086, 17.488], [6.243, 7.062, 17.245], [6.493, 5.4, 19.199], [7.871, 3.635, 21.059], [7.915, 8.883, 23.022], [5.15, 3.643, 21.254], [1.373, 7.148, 22.648], [-0.1, 0.145, 21.26], [2.473, 0.131, 18.914], [2.621, 7.154, 21.061], [3.76, 1.89, 19.357], [9.363, 2.173, 15.62], [7.871, 0.134, 21.064], [5.15, 7.146, 21.256], [9.017, 1.902, 19.319], [5.067, 1.842, 17.646], [-0.102, 7.147, 21.261], [4.035, 1.893, 21.543], [6.622, 7.138, 22.647], [6.541, 0.283, 17.076], [4.742, 1.949, 15.486], [1.371, 0.148, 22.651], [7.92, 5.382, 23.017], [9.286, 1.892, 21.546], [6.456, 1.76, 19.203], [5.474, 1.891, 23.071], [2.666, 8.899, 23.022], [3.651, 3.612, 17.403], [1.244, 1.755, 18.845], [7.538, 3.596, 19.036], [10.347, 8.831, 17.797], [10.138, 2.16, 17.537], [8.987, 7.324, 17.547], [3.77, 7.073, 17.425], [7.694, 0.141, 18.907], [2.622, 3.646, 21.058], [2.672, 5.398, 23.012], [2.669, 1.901, 23.02], [9.288, 5.392, 21.545], [0.999, 7.158, 17.423], [9.18, 0.09, 17.393], [3.756, 5.346, 19.392], [9.284, 8.894, 21.548], [6.62, 0.138, 22.648], [6.497, 8.946, 18.998], [5.478, 5.391, 23.068], [4.038, 5.394, 21.54], [8.996, 5.463, 19.421], [-0.1, 3.642, 21.26], [0.895, 3.762, 17.368], [1.412, 4.333, 14.067], [1.376, 3.645, 22.646], [4.034, 8.895, 21.547], [5.473, 8.891, 23.075], [2.621, 0.152, 21.065], [8.106, 0.372, 15.464], [7.848, 4.195, 15.24], [7.002, 1.739, 14.237], [3.334, 3.776, 15.008], [4.005, 8.113, 13.077], [5.395, 6.757, 14.874], [1.84, 1.865, 15.236], [5.208, 4.957, 15.761], [9.258, 4.204, 13.542], [0.063, 5.943, 14.102], [6.245, 3.536, 17.47], [9.844, 7.17, 12.309], [10.021, 9.942, 12.228], [4.783, 2.544, 12.905], [9.544, 0.735, 10.754], [1.264, 8.966, 19.196], [1.265, -0.192, 16.924], [0.148, 2.69, 13.83], [7.22, 6.284, 14.152], [7.772, 7.478, 12.541]]}, "notes_on_the_results": {"known_limit": "Where our DFT code holds a lanthanide's 4f shell in the core, it uses pslibrary's PAW files with an added f projector. That projector was set by agreement with VASP, so a repeat in VASP isn't wholly independent. "}, "run_times": ["melt and quench of 2 cells with the learned potential PET-MAD, 64 runs (164 atoms): 2,552 to 5,030 s each on 4 vCPUs (AMD EPYC, Intel Xeon).", "r²SCAN relaxation in our DFT code, 128 runs (164 atoms): 147 to 1,136 s each on 16 vCPUs (AMD EPYC, Intel Xeon).", "HSE06 single point in our DFT code, 4 runs (164 atoms): 464 to 1,301 s each on 16 vCPUs (AMD EPYC, Intel Xeon)."]}